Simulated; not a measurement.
{"formula": "MgP2O6", "space_group": "C2/c", "property": "spin–orbit splittings at the band edges", "method": {"name": "r²SCAN with spin–orbit coupling", "program": "dft", "known_error": "In our tests on 11 semiconductors with no atom heavier than tellurium, r²SCAN's split-off energies were typically 5% under the measured ones (in Carrier and Wei, arXiv:cond-mat/0403409), while its gaps are usually too narrow, and its spin splittings have had only one test against measurement (Sakano et al., arXiv:1205.3005)."}, "notes": ["The bands, and so the gap, were made self-consistent with spin–orbit coupling, with no atom moved.", "The crystal has an inversion, which with time reversal keeps every level twofold, so no band's spins are split.", "Coordinates of k are in the reciprocal axes of the conventional cell.", "The remaining notes are on the crystal's structure and ground state.", "The gap in r²SCAN is typically 20 to 30% too narrow, by our tests."], "structure": {"cell": {"a": 11.749, "b": 8.261, "c": 9.982, "beta": 119.04}, "sites": [["Mg", "4c", 0.25, 0.25, 0], ["Mg", "4e", 0, 0.5526, 0.25], ["P", "8f", 0.0088, 0.2383, 0.4768], ["P", "8f", 0.1972, 0.0096, 0.6967], ["O", "8f", 0.0289, 0.3809, 0.4033], ["O", "8f", 0.0493, 0.2588, 0.9185], ["O", "8f", 0.0759, 0.1072, 0.1517], ["O", "8f", 0.1444, 0.146, 0.5665], ["O", "8f", 0.2016, 0.4191, 0.8246], ["O", "8f", 0.2333, 0.0795, 0.8474]], "relaxed_in": "r²SCAN", "starting_structure": "a calculated one from the Materials Project"}, "values": {"r²SCAN_gap_without_the_coupling_eV": 6.55, "r²SCAN_gap_with_the_coupling_eV": 6.55, "valence_top_at": "near k = (0, 0.75, 0)", "conduction_bottom_at": "Γ", "valence_spin_splitting_meV": 0, "valence_spin_splitting_coefficient_α_eV_Å": 0, "conduction_spin_splitting_meV": 0, "conduction_spin_splitting_coefficient_α_eV_Å": 0}, "ground_state": {"method": "r²SCAN", "program": "dft", "energy_above_hull_meV_per_atom": 0, "magnetic_order": "none"}, "notes_on_the_results": {"notes": ["Without the coupling, neither edge is a threefold level that lies clear of the other bands, so no split-off energy is given."]}, "run_times": {"this_property": ["r²SCAN+SOC single point with band energies (36 atoms, 30 k-points, with a search for the band edges over many further k-points): 39 s on 16 vCPUs (AMD EPYC)."]}}